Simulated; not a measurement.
{"formula": "C10H13O11Pr", "space_group": "P-1", "property": "refractive index and optical absorption", "method": {"name": "r²SCAN+rVV10 by independent particles, moved to HSE06's gap, without excitons, local fields, phonons or spin–orbit coupling", "program": "our DFT code", "known_error": "We have no test with 4f electrons held in the core, and in our tests on 54 other crystals with direct gaps over 1.2 eV, it missed the refractive index measured below the gap by 3% on average."}, "notes": ["Local fields would lower the index and the absorption most for light polarised perpendicular to its layers. In our tests on four layered semiconductors, that index less the one within the layers was 0.2 to 0.6 too high, so a large birefringence may be half the real one, and a small one many times too small or of the wrong sign. The 4f electrons of Pr are held in the core, so every transition from or to them is missing, and the real crystal can absorb light below these onsets.", "Coordinates of k are in the reciprocal axes of the conventional cell.", "The remaining notes are on the crystal's structure and ground state.", "Pr is calculated as trivalent, with its 4f electrons held in the core, so their moment and levels are left out. Its PAW file is pslibrary's, regenerated with an added f projector that was set by agreement with VASP.", "Pr's filled 4f level can really lie above the anions' bands, and narrow the gap greatly.", "The gap in r²SCAN+rVV10 is usually too narrow, unless a real 4f level lies inside it."], "structure": {"cell": {"a": 8.915, "b": 8.886, "c": 9.7, "alpha": 73.31, "beta": 68.99, "gamma": 68.52}, "sites": [["Pr", "2i", 0.2239, 0.0392, 0.0319], ["H", "2i", 0.0424, 0.8833, 0.3457], ["H", "2i", 0.0601, 0.3693, 0.2705], ["H", "2i", 0.0506, 0.4673, 0.8], ["H", "2i", 0.0709, 0.5838, 0.3631], ["H", "2i", 0.0947, 0.0331, 0.7342], ["H", "2i", 0.1102, 0.5864, 0.5077], ["H", "2i", 0.2509, 0.1333, 0.4961], ["H", "2i", 0.2811, 0.5249, 0.0952], ["H", "2i", 0.2762, 0.7121, 0.2732], ["H", "2i", 0.2892, 0.4763, 0.9273], ["H", "2i", 0.2996, 0.5936, 0.7053], ["H", "2i", 0.4535, 0.7528, 0.1969], ["H", "2i", 0.4211, 0.6609, 0.4351], ["C", "2i", 0.1108, 0.7087, 0.9832], ["C", "2i", 0.2769, 0.5756, 0.9794], ["C", "2i", 0.3288, 0.1952, 0.714], ["C", "2i", 0.3476, 0.195, 0.4523], ["C", "2i", 0.3621, 0.1718, 0.2002], ["C", "2i", 0.4038, 0.2348, 0.5504], ["C", "2i", 0.3978, 0.6531, 0.6632], ["C", "2i", 0.4165, 0.2299, 0.2985], ["C", "2i", 0.4588, 0.6886, 0.7603], ["C", "2i", 0.4672, 0.6913, 0.5095], ["O", "2i", -0.0025, 1.0171, 0.7218], ["O", "2i", 0.016, 0.3285, 0.0066], ["O", "2i", 0.0198, 0.523, 0.7076], ["O", "2i", 0.1046, 0.854, 0.9791], ["O", "2i", 0.1183, 0.6398, 0.4032], ["O", "2i", 0.2072, 0.1922, 0.2258], ["O", "2i", 0.2331, 0.1034, 0.7636], ["O", "2i", 0.339, 0.7785, 0.1893], ["O", "2i", 0.3596, 0.2492, 0.8055], ["O", "2i", 0.413, 0.644, 0.9107], ["O", "2i", 0.4693, 0.0958, 0.0971]], "relaxed_in": "r²SCAN+rVV10", "starting_structure": "a measured one from the Crystallography Open Database"}, "values": {"refractive_index_at_long_wavelengths": 1.71, "electronic_permittivity": 2.94, "refractive_index_at_589_nm": 1.75, "refractive_index_at_589_nm_by_polarisation": {"at 48° from b": 1.57, "at 29° from a": 1.81, "at 35° from c": 1.86}, "birefringence_at_long_wavelengths": 0.244, "birefringence_at_589_nm": 0.288, "abbe_number": 24, "onset_of_direct_absorption_at_1_per_μm_eV": 4.32, "onset_above_band_gap_eV": 0.03, "onset_of_direct_absorption_at_10_per_μm_eV": 4.4, "direct_absorption_at_589_nm_per_μm": 0, "efficiency_of_an_ideal_solar_cell_0.5_μm_thick_by_direct_absorption_percent": 0.0}, "ground_state": {"method": "r²SCAN+rVV10", "program": "our DFT code", "energy_above_hull_meV_per_atom": 122, "magnetic_order_without_4f_moments": "none"}, "notes_on_the_results": {"notes": ["Every transition is moved up by 0.83 eV, which makes the least direct gap 4.32 eV, as in HSE06. The band gap in HSE06 is 4.30 eV, and without phonons nothing is absorbed between the two.", "The transition across r²SCAN+rVV10's least direct gap, at the zone-boundary point k = (0, 0.5, 0), is allowed: its Kane energy 2|p|²/m is 1.10 eV, as a mean over polarisations.", "Some polarisation reaches 1 per μm at 4.32 eV, and at 5.57 eV all of them do, a spread of 1.25 eV. The first polarisation lies at 56° from c and the last at 50° from b, 84° apart.", "Up to 11 eV, the mean ε₂, smoothed by 0.1 eV, has peaks of 3.6 at 5.0 eV, 1.5 at 5.7 eV, 1.3 at 6.3 eV and 2.0 at 9.4 eV.", "The onsets share the error of HSE06's gap. In our tests on crystals other than halides to which it gave 4 to 6 eV, HSE06 missed 14 measured band gaps by 0.4 eV on average, nearly always too narrow, and 28 edges of absorption by as much, either way."]}, "run_times": {"this_property": ["Our DFT code, HSE06 single point with band energies (70 atoms, 12 k-points, bands at 6 k-points): 6.0 min on 32 vCPUs (AMD EPYC).", "Our DFT code, r²SCAN+rVV10 single point with independent-particle optics (70 atoms, 36 k-points, 303 bands, k·p interpolation between the k-points): 67 s on 16 vCPUs (AMD EPYC).", "Our DFT code, r²SCAN+rVV10 single point with independent-particle optics (70 atoms, 36 k-points, 1 k-point for the optics, 106 empty bands): 64 s on 16 vCPUs (AMD EPYC).", "Together these used 3.8 vCPU-hours."]}}